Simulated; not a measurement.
{"series": "Knocking Br, kicked with any ligands of its own, off Si(100)-(2×1), with one H on each dimer atom, along the normal, after a modification (H replaced by Br)", "what_changes": "the coverage, and with it the site", "about": "These values are gathered from the members' own records, and the series may have further members that aren't given here. A pair of members is compared in the methods that have both. The methods disagree on it if two put it in opposite orders, each by more than any stated margin, and it's otherwise too close to tell if one is within that margin. Signs are counted likewise. A percentage is null where the mean size is within the margin. Agreement between methods doesn't show that they're right.", "quantities": [{"quantity": "the least kick that takes it off, in eV", "methods_and_checks": ["Molecular dynamics in r²SCAN in VASP, on few k-points, with each threshold found to within 3%. Where surfaces are compared, each has one site, chosen for its few bonds to the host, and beside a foreign atom if any is. It needn't be the easiest site. A group's atoms all get the same velocity, and the threshold for a recoil of just one of them could be quite different. A sample was searched again in other functionals. Three thresholds in r²SCAN were checked against electron-beam damage. A threshold's largest part is the energy to free an atom, which was checked by 24 elements' cohesive energies, without zero-point or spin–orbit terms. In r²SCAN those are a mean of 0.36 eV (6%) off, and the differences between elements 0.51 eV (25%), of which 94% have the right sign. The three thresholds meet the marks that were set beforehand, but those differences miss theirs, of 20%, so a comparison between elemental solids is rough."], "members": [{"member": "1 in the cell, or 0.8 per nm²: Br from atom 75, with 1 bond to Si", "r²SCAN": 4.8}, {"member": "2 in the cell, or 1.7 per nm²: Br from atom 73, with 1 bond to Si", "r²SCAN": 4.82}, {"member": "4 in the cell, or 3.4 per nm²: Br from atom 73, with 1 bond to Si", "r²SCAN": 4.89}, {"member": "6 in the cell, or 5.1 per nm²: Br from atom 74, with 1 bond to Si", "r²SCAN": 4.81}, {"member": "8 in the cell, or 6.8 per nm²: Br from atom 78, with 1 bond to Si", "r²SCAN": 4.76}]}, {"quantity": "the frozen removal energy, in eV", "methods_and_checks": ["In VASP, on few k-points. The energy to take the kicked atoms far away with every atom frozen, theirs and the slab's, as single points on the r²SCAN structure. The slab and the free atoms are each neutral, and each the lowest that a few starting spins led to. The other methods start from r²SCAN's electronic states, and only rVV10 has long-range dispersion. Nothing relaxes, so it's more than a desorption energy. It can't be measured."], "members": [{"member": "1 in the cell, or 0.8 per nm²: Br from atom 75, with 1 bond to Si", "r²SCAN": 3.67, "r²SCAN+rVV10": 3.78, "PBEsol": 3.86, "RPBE": 3.36, "HSE06": 3.62}, {"member": "2 in the cell, or 1.7 per nm²: Br from atom 73, with 1 bond to Si", "r²SCAN": 3.66, "r²SCAN+rVV10": 3.78, "PBEsol": 3.86, "RPBE": 3.35, "HSE06": 3.62}, {"member": "4 in the cell, or 3.4 per nm²: Br from atom 73, with 1 bond to Si", "r²SCAN": 3.65, "r²SCAN+rVV10": 3.78, "PBEsol": 3.84, "RPBE": 3.33, "HSE06": 3.6}, {"member": "6 in the cell, or 5.1 per nm²: Br from atom 74, with 1 bond to Si", "r²SCAN": 3.59, "r²SCAN+rVV10": 3.73, "PBEsol": 3.79, "RPBE": 3.19, "HSE06": 3.52}, {"member": "8 in the cell, or 6.8 per nm²: Br from atom 78, with 1 bond to Si", "r²SCAN": 3.53, "r²SCAN+rVV10": 3.69, "PBEsol": 3.74, "RPBE": 3.1, "HSE06": 3.45}], "agreement": {"margin": 0.1, "all methods": {"on_each_member's_sign": {"agree": 5, "disagree": 0}, "on_each_pair's_order": {"agree": 0, "disagree": 0, "too_close_to_tell": 10}}, "r²SCAN+rVV10 against r²SCAN": {"on_each_member's_sign": {"agree": 5, "disagree": 0}, "on_each_pair's_order": {"agree": 0, "disagree": 0, "too_close_to_tell": 10}, "mean_difference": 0.132, "mean_absolute_difference_as_percent_of_the_mean_size": 3.6, "mean_absolute_difference_in_changes_between_members_as_percent_of_their_mean_size": null}, "PBEsol against r²SCAN": {"on_each_member's_sign": {"agree": 5, "disagree": 0}, "on_each_pair's_order": {"agree": 2, "disagree": 0, "too_close_to_tell": 8}, "mean_difference": 0.198, "mean_absolute_difference_as_percent_of_the_mean_size": 5.5, "mean_absolute_difference_in_changes_between_members_as_percent_of_their_mean_size": null}, "RPBE against r²SCAN": {"on_each_member's_sign": {"agree": 5, "disagree": 0}, "on_each_pair's_order": {"agree": 3, "disagree": 0, "too_close_to_tell": 7}, "mean_difference": -0.354, "mean_absolute_difference_as_percent_of_the_mean_size": 9.8, "mean_absolute_difference_in_changes_between_members_as_percent_of_their_mean_size": null}, "HSE06 against r²SCAN": {"on_each_member's_sign": {"agree": 5, "disagree": 0}, "on_each_pair's_order": {"agree": 3, "disagree": 0, "too_close_to_tell": 7}, "mean_difference": -0.058, "mean_absolute_difference_as_percent_of_the_mean_size": 1.6, "mean_absolute_difference_in_changes_between_members_as_percent_of_their_mean_size": null}}}]}